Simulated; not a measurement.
{"formula": "Sc5Ge2Te2", "space_group": "Cmce", "property": "surface energy and work function", "of": {"face": "(1 1 0)", "terminations": ["Sc, with Sc at 0.24 Å and Ge at 0.93 Å beneath it as cut", "Sc, with Ge at 0.69 Å beneath it as cut"]}, "method": {"name": "r²SCAN on a slab", "program": "dft", "known_error": "In our r²SCAN tests on four faces of Fe and Ni, work functions were 0.25 to 1.0 eV too low, and Fe's mean surface energy matched measurement; other magnets' are untested."}, "notes": ["The slab was started in the crystal's magnetic order, and no other was tried at the face.", "The surface stress is rough: in our test on one face of a metal, it went from 0.8 to 1.9 N/m with the mesh and the thickness.", "The moments are sizes, for each element's outermost atoms, however deep those lie. Each is within a sphere whose radius is about 0.4 of its atom's shortest bond, so a change in that bond at the face changes the value by that alone.", "The slab's two sides differ, so its energy and stress are their means, and any pair of numbers is in the order of the terminations.", "The slab is bare and stoichiometric. A learned potential (PET-OMat) chose its cut and starting positions, from which r²SCAN relaxed it, with its middle held. A reconstruction may have been missed, and no other thickness was tried.", "The values leave out spin–orbit coupling."], "caution": "The crystal's structure or ground state is in some doubt; see the notes after the results.", "values": {"mean_surface_energy_J_per_m2": 1.05, "work_function_eV": [2.99, 3.05], "mean_tensile_surface_stress_averaged_over_directions_N_per_m": 0.7, "outer_atoms_move_out_from_slab_middle_A": [{"Sc": -0.15}, {"Sc": -0.3}], "moment_within_spheres_of_topmost_atoms_μB": [{"Sc": 0.57}, {"Sc": 0.22}], "their_moment_within_spheres_in_the_crystal_μB": [{"Sc": 0.38}, {"Sc": 0.21}]}, "structure": {"cell": {"a": 14.33, "b": 7.437, "c": 7.418}, "sites": [["Sc", "4a", 0, 0, 0], ["Sc", "16g", 0.123, 0.1594, 0.3377], ["Ge", "8f", 0, 0.1407, 0.6386], ["Te", "8d", 0.2052, 0, 0]], "relaxed_in": "r²SCAN", "starting_structure": "a calculated one from the Alexandria database", "slab": {"atoms": 36, "thickness_A": 13.2, "surface_cell": {"a": 7.42, "b": 8.07, "gamma": 90.0}}}, "ground_state": {"method": "r²SCAN", "program": "dft", "energy_above_hull_meV_per_atom": 30, "magnetic_order": "ferromagnetic", "kind_of_order_is_decided_in_this_method": false}, "notes_on_the_results": {"notes": ["The cut breaks 11.7 Sc–Te (2.94 to 3.04 Å), 10.0 Sc–Ge (2.85 to 2.88 Å) and 10.0 Sc–Sc (3.28 to 3.38 Å) bonds per nm², for the two new faces together.", "Another cut of this face gives 1.04 J/m².", "The remaining notes are on the crystal's structure and ground state.", "The magnetic order is undecided, since the lowest states are too close to rank with confidence. DFT often gives a metal weak moments that the real one lacks, so this one's may not be real."]}, "run_times": {"this_property": ["The learned potential PET-OMat, first guess at the structure, which DFT may not use (18 atoms): 7 s on 4 vCPUs (AMD EPYC).", "The learned potential PET-OMat, screening and relaxations of candidate slabs, 3 runs (at most 96 atoms): from 44 s (1 face) to 3.2 min (14 faces) on 16 vCPUs, summing to 5.2 min.", "r²SCAN relaxation in a fixed cell, 5 runs (spin-polarised, cell with vacuum): from 75 s (36 atoms, 25 k-points, 4 steps) to 7.8 min (72 atoms, 15 k-points, 5 steps) on 16 vCPUs (AMD EPYC), summing to 19 min.", "r²SCAN single point, 10 runs (spin-polarised): from 84 s (18 atoms, 576 k-points) to 9.0 min (72 atoms, 28 k-points, cell with vacuum) on 16 vCPUs, summing to 39 min.", "Together these used 17 vCPU-hours.", "These runs were for 5 cuts of its faces together."]}}